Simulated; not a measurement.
{"formula": "BaCu2Al3", "space_group": "Cmcm", "property": "optical response and colour of a metal", "method": {"name": "r²SCAN", "program": "dft", "known_error": "In our tests on 21 metals, its reflectance near 633 nm missed the measured one by 4 percentage points in the median, but by 19 to 28 in copper, TiN and AuAl₂, and in an earlier test by 38 in VN."}, "notes": ["The spectrum is that of independent particles, without local fields or spin–orbit coupling. The free electrons' damping isn't calculated, but taken as 0.1 eV. The transitions between bands are smeared by 0.1 eV, and their lifetimes, which would smooth peaks and dips, are left out.", "A reflectance is a flat surface's at normal incidence, and the colour is that of its mirror reflection in daylight. They and ε are means over polarisations. The film is free-standing and has that mean ε, and the sunlight is AM1.5G. The sphere is far smaller than the wavelength, and a value for a range is a mean over photon energy.", "r²SCAN puts the filled d bands of Cu too high, so any transitions from them begin too low, in a true metal by some tenths of an eV.", "The lowest plasmon is taken as the first energy at which ε₁ rises through zero with an ε₂ under 2, or under 5 if that zero is sharp. The strongest peak of energy loss can lie far higher. Over 8 eV ε₁ often grazes zero, so the plasmon can be many eV wide, and another zero could have counted. Its energy hasn't been tested against measurement."], "values": {"unscreened_plasma_energy_of_free_electrons_eV": 3.04, "least_unscreened_plasma_energy_over_polarisations_eV": 1.94, "polarisation_of_plasmon_and_onset": "along b", "lowest_plasmon_eV": 11.97, "interband_onset_eV": null, "reflectance_percent": {"450 nm": 58, "550 nm": 57, "633 nm": 57, "650 nm": 57}, "permittivity_at_633_nm": {"ε1": 2.3, "ε2": 26}, "interband_ε2": {"0.5 eV": 38, "0.75 eV": 22, "1 eV": 27, "1.25 eV": 35, "1.5 eV": 33, "2 eV": 26, "3 eV": 18, "5 eV": 5.7}, "colour_CIELAB": {"L*": 80, "a*": 1, "b*": -1, "C*": 1}, "sunlight_absorbed_by_an_opaque_piece_percent": 42, "daylight_through_a_10_nm_film_percent": 18, "width_of_hyperbolic_range_eV": 0.0, "absorption_of_a_small_sphere_in_water_um2_per_um3": {"400 to 700 nm": 12, "700 to 1350 nm": 3.8}, "mean_interband_ε2_from_800_to_2500_nm": 30}, "structure": {"cell": {"a": 10.898, "b": 8.097, "c": 5.183}, "sites": [["Ba", "4c", 0, 0.1479, 0.25], ["Cu", "8e", 0.3027, 0, 0], ["Al", "4c", 0, 0.5739, 0.25], ["Al", "8g", 0.202, 0.7709, 0.25]], "relaxed_in": "r²SCAN", "starting_structure": "a calculated one from the Open Quantum Materials Database"}, "ground_state": {"method": "r²SCAN", "program": "dft", "energy_above_hull_meV_per_atom": 0, "magnetic_order": "none"}, "notes_on_the_results": {"notes": ["The free electrons' plasma energy is 3.04 eV (1.9 along a, 3.5 along b and 3.4 along c). The plasmon is given for light polarised along b, where the crystal conducts best. That polarisation's ε₁ first rises through zero at 0.67 eV, but with an ε₂ of 23 that is too damped to count as a plasmon. The lowest zero that is sharp, or has little loss, is the plasmon at 11.97 eV.", "Up to 8 eV, the mean ε₂ of the transitions between bands has a local peak of 34 at 1.3 eV. For light polarised along b, the ε₂ of the transitions between bands is already over 1 at 0.3 eV, the lowest energy that is looked at, so no onset is given. A clear window, in which it stays under 1 just above the plasmon, is looked for only where the plasmon lies under 5 eV.", "At 633 nm, by axis, ε is −5.5 + 24i along a, 2.9 + 25i along b and 9.5 + 29i along c. Depending on the polarisation, it reflects 61% along a, 55% along b and 56% along c, a contrast of 6 points.", "The absorption of a small sphere of it in water has no strong, clear peak between 0.5 and 5 eV, but rises to 94 μm² per μm³ by 5 eV. The sphere's plasmon needs ε₁ near −3.5 and a small ε₂.", "From 1.47 eV to 2.51 eV, ε₁ is negative for one polarisation and positive for another, and that is the widest of several such stretches. But to count as hyperbolic it has to be larger in size than ε₂ in both, and no such range is 0.05 eV wide. Within that stretch it comes nearest at 1.84 eV, where ε is −6.5 + 27i along a, 2.0 + 27i along b and 11 + 24i along c."]}, "run_times": {"this_property": ["r²SCAN single point with independent-particle optics (12 atoms, 288 k-points, 77 empty bands): 37 min on 4 vCPUs (AMD EPYC)."]}}